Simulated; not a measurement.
{"material": "PtSe₂ on BiTeCl", "family": "stacked monolayers of unlike semiconductors", "design": {"first": "BiTeCl", "second": "PtSe2"}, "what": "The band offsets of one monolayer on another. The barrier for an electron is the second sheet's conduction edge less the first's, and for a hole the first's valence edge less the second's. Where a sheet's two faces are of different elements, the one named last faces the other sheet. A polar sheet's free structure may be given either way up. No sheet's stability was tested. Structures are Cartesian, in Å.", "method": "The programs are VASP 6.6.1 (our patched build r9) and our DFT code, both without spin polarisation. Each free sheet is relaxed in r²SCAN+rVV10 in VASP, within its structure type, after a rough relaxation in PBEsol. Its band edges against the vacuum are from HSE06 in VASP, plus a shift by spin–orbit coupling. Its r²SCAN edges, which are given for comparison, are also VASP's, without the coupling. For BiTeCl, the spin–orbit shift is the difference between HSE06's bands with and without the coupling, in our DFT code. That sheet's bands are then interpolated onto a finer k-mesh, with the help of r²SCAN's bands with the coupling, also from our DFT code. The rise in the vacuum level across BiTeCl is from HSE06 in VASP, plus what the coupling adds to it in our DFT code's HSE06. For PtSe₂, the spin–orbit shift is from r²SCAN in VASP. A slightly strained common cell gives the spacing, the binding and the dipole that joining makes, which is added to the offsets. The stack is relaxed in r²SCAN+rVV10 in VASP, with no dipole correction. Its binding and dipole are from single points in r²SCAN+rVV10 in our DFT code, with a dipole correction and without spin–orbit coupling. The common cell stands for a twisted or incommensurate stack, on which the spacing and binding depend. The sheets' mixing of states and screening of each other are left out, as are excitons, and an alloy is one ordered cell. The check against measurements used only VASP, with spin–orbit shifts from r²SCAN, so the steps in our DFT code are untested against measurement.", "check_against_measurements": {"summary": "No barrier for electrons was scored against a measurement in this family. Five between dichalcogenides of Mo, W or Pt were missed by 0.07 eV on average (Baranowski 2017, Li 2021, Catanzaro 2023, Zhao 2024, Zhang 2025). The one that was found for another sheet, from MoS₂ into BN, is converted from two measurements for holes that disagree (Xing 2020, Huberich 2026), and the calculation is 1.3 eV under their mean. The barrier for holes failed its check, mostly through doubtful measurements that it missed by up to 2.8 eV, as from WSe₂ into SnS₂ (Zribi 2019). It was 0.4 to 0.5 eV too small into BN from three dichalcogenides (Ulstrup 2019, Sushko 2020, Magorrian 2022), and 0.4 too large from MoSe₂ into PbI₂ (Xiao 2020). From WS₂ into GaS it is 0.97 eV, against 0.58 for stoichiometric GaS and 0.92 for a sulphur-poor film (Lu 2021). The least change below is a guess from those misses. No binding energy was checked.", "properties": {"barrier for electrons": {"bar": "unchecked", "least_change_taken_as_resolved": "0.6 eV"}}, "failed": {"barrier for holes": "an error in a change of 1.12 eV, against a bar of 0.35 and 1.07 for predicting no change, mostly through three doubtful measurements among nine"}}, "caution": "Some of these results are doubtful; see the notes after them.", "first": {"name": "BiTeCl", "formula": "BiTeCl", "structure_type": "octahedra, like CdI₂", "edges_against_the_facing_vacuum_eV": {"r2SCAN": {"valence": -7.133, "conduction": -4.96}, "HSE06": {"valence": -7.416, "conduction": -4.944}, "HSE06_with_spin_orbit_shift": {"valence": -7.183, "conduction": -5.846}}, "edges_in_this_cell's_zone": ["Γ", "Γ"], "gap_eV": 1.337, "least_direct_gap_eV": 1.337, "vacuum_rise_from_far_to_facing_side_eV": 1.3, "before_relaxing": {"symbols": ["Cl", "Bi", "Te"], "cell": [[3.7752, 0.0, 0.0], [-1.8876, 3.269419, 0.0], [0.0, 0.0, 17.550974]], "positions": [[0.0, 2.179613, 7.0], [0.0, 0.0, 8.489593], [1.8876, 1.089806, 10.550974]]}, "relaxed": {"symbols": ["Cl", "Bi", "Te"], "cell": [[4.247868, 0.0, 0.0], [-2.123934, 3.678762, 0.0], [0.0, 0.0, 17.38931]], "positions": [[-0.0, 2.452508, 7.0], [-0.0, 0.0, 8.623537], [2.123934, 1.226254, 10.38931]]}}, "second": {"name": "PtSe2", "formula": "PtSe2", "structure_type": "octahedra, like CdI₂", "edges_against_the_facing_vacuum_eV": {"r2SCAN": {"valence": -5.928, "conduction": -4.34}, "HSE06": {"valence": -6.099, "conduction": -4.167}, "HSE06_with_spin_orbit_shift": {"valence": -5.895, "conduction": -4.154}}, "edges_in_this_cell's_zone": ["Γ", "0.49 Å⁻¹ from Γ"], "gap_eV": 1.741, "least_direct_gap_eV": 2.075, "vacuum_rise_from_far_to_facing_side_eV": 0.0, "before_relaxing": {"symbols": ["Se", "Pt", "Se"], "cell": [[3.6608, 0.0, 0.0], [-1.8304, 3.170346, 0.0], [0.0, 0.0, 16.888908]], "positions": [[-0.0, 2.113564, 7.0], [0.0, 0.0, 8.444454], [1.8304, 1.056782, 9.888908]]}, "relaxed": {"symbols": ["Se", "Pt", "Se"], "cell": [[3.688999, 0.0, 0.0], [-1.844499, 3.194767, 0.0], [0.0, 0.0, 16.65252]], "positions": [[-0.0, 2.129845, 7.0], [-0.0, 0.0, 8.32626], [1.844499, 1.064922, 9.65252]]}}, "alignment": "type II, with electrons in BiTeCl and holes in PtSe₂, 0.06 eV apart", "barriers_from_first_into_second_eV": {"electron": 1.685, "hole": -1.281}, "stack": {"principal_strains": [[0.0014, 0.0014], [-0.0014, -0.0014]], "spacing_A": 3.35, "rigid_binding_meV_per_A2": 10.89, "rise_of_second_sheet_by_the_dipole_eV": -0.007, "before_relaxing": {"symbols": ["Cl", "Bi", "Te", "Cl", "Bi", "Te", "Cl", "Bi", "Te", "Se", "Pt", "Se", "Se", "Pt", "Se", "Se", "Pt", "Se", "Se", "Pt", "Se"], "cell": [[7.367768, 0.0, 0.0], [-3.683884, 6.380674, 0.0], [0.0, 0.0, 23.31783]], "positions": [[2.455922, 4.253783, 10.38931], [-0.0, 4.253783, 8.765773], [1.227961, 2.126891, 7.0], [2.455923, 0.0, 10.38931], [0.0, 0.0, 8.765773], [-2.455923, 4.253783, 7.0], [-1.227961, 2.126891, 10.38931], [3.683884, 2.126891, 8.765773], [4.911845, 0.0, 7.0], [0.31, 2.296892, 16.31783], [-1.531942, 3.360337, 14.99157], [5.835826, 1.233446, 13.66531], [3.993884, 2.296892, 16.31783], [2.151942, 3.360337, 14.99157], [2.151942, 1.233446, 13.66531], [-1.531942, 5.487229, 16.31783], [0.31, 0.17, 14.99157], [3.993884, 4.423784, 13.66531], [2.151942, 5.487229, 16.31783], [3.993884, 0.17, 14.99157], [0.31, 4.423784, 13.66531]]}, "relaxed": {"symbols": ["Cl", "Bi", "Te", "Cl", "Bi", "Te", "Cl", "Bi", "Te", "Se", "Pt", "Se", "Se", "Pt", "Se", "Se", "Pt", "Se", "Se", "Pt", "Se"], "cell": [[7.367768, 0.0, 0.0], [-3.683884, 6.380674, 0.0], [0.0, 0.0, 23.388878]], "positions": [[2.449137, 4.252857, 10.386832], [0.00024, 4.253865, 8.769035], [1.229172, 2.124781, 7.000026], [2.459516, -0.011631, 10.382668], [0.001038, -0.001074, 8.760518], [4.910162, 4.254252, 7.0], [-1.222652, 2.141212, 10.372821], [3.683867, 2.127884, 8.760912], [4.913979, 0.002051, 7.000076], [0.311273, 2.29746, 16.388028], [-1.531417, 3.358701, 15.058205], [5.831614, 1.224742, 13.738329], [3.99279, 2.29703, 16.387137], [2.152042, 3.362697, 15.05778], [2.150073, 1.24294, 13.732353], [-1.533129, 5.484981, 16.388878], [0.310642, 0.169436, 15.060044], [4.000204, 4.422936, 13.728052], [2.151225, 5.489068, 16.388491], [3.991293, 0.168676, 15.0596], [0.30777, 4.422534, 13.723371]]}}, "notes_on_the_results": {"warnings": ["Whatever its alignment is said to be, the junction has next to no gap, by HSE06's or r²SCAN's edges or at the k-points of the strained stack. Electrons can then cross between the sheets, which the stack's coarse k-mesh counts badly, so the dipole, the barriers and the type of alignment are unreliable."]}, "run_times": ["HSE06 bands of a free sheet in our DFT code, on 12×12 k-points (3 atoms): 20 s on 16 vCPUs (Intel Xeon).", "HSE06 bands of a free sheet with spin–orbit coupling in our DFT code, on 12×12 k-points (3 atoms): 348 s on 16 vCPUs (Intel Xeon).", "r²SCAN bands of a free sheet with spin–orbit coupling in our DFT code, on 24×24 k-points (3 atoms): 67 s on 16 vCPUs (AMD EPYC).", "single point in r²SCAN+rVV10, in our DFT code, 3 runs (9 to 21 atoms): 9 to 35 s each on 8 vCPUs (AMD EPYC, Intel Xeon)."]}